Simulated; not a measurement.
{"formula": "AgRh2S4", "space_group": "Fd-3m", "property": "optical response and colour of a metal", "method": {"name": "r²SCAN", "program": "dft", "known_error": "In our tests on 21 metals, its reflectance near 633 nm missed the measured one by 4 percentage points in the median, but by 19 to 28 in copper, TiN and AuAl₂, and in an earlier test by 38 in VN."}, "notes": ["The spectrum is that of independent particles, without local fields or spin–orbit coupling. The free electrons' damping isn't calculated, but taken as 0.1 eV. The transitions between bands are smeared by 0.1 eV, and their lifetimes, which would smooth peaks and dips, are left out.", "A reflectance is a flat surface's at normal incidence, and the colour is that of its mirror reflection in daylight. They and ε are means over polarisations. The film is free-standing and has that mean ε, and the sunlight is AM1.5G. The sphere is far smaller than the wavelength, and a value for a range is a mean over photon energy.", "The lowest plasmon is taken as the first energy at which ε₁ rises through zero with an ε₂ under 2, or under 5 if that zero is sharp. The strongest peak of energy loss can lie far higher. Over 8 eV ε₁ often grazes zero, so the plasmon can be many eV wide, and another zero could have counted. Its energy hasn't been tested against measurement."], "structure": {"origin_choice": 2, "cell": {"a": 10.089}, "sites": [["Ag", "8a", 0.125, 0.125, 0.125], ["Rh", "16d", 0.5, 0.5, 0.5], ["S", "32e", 0.2658, 0.2658, 0.2658]], "relaxed_in": "r²SCAN", "starting_structure": "a calculated one, made by putting other elements into a structure from the Materials Project or the Crystallography Open Database and relaxing it with the learned potential PET-OMat"}, "values": {"unscreened_plasma_energy_of_free_electrons_eV": 1.9, "lowest_plasmon_eV": 20.12, "interband_onset_eV": null, "reflectance_percent": {"450 nm": 41, "550 nm": 39, "633 nm": 37, "650 nm": 37}, "permittivity_at_633_nm": {"ε1": 11, "ε2": 9.7}, "interband_ε2": {"0.5 eV": 15, "0.75 eV": 7.6, "1 eV": 4.3, "1.25 eV": 3.9, "1.5 eV": 9.9, "2 eV": 9.6, "3 eV": 15, "5 eV": 6.9}, "colour_CIELAB": {"L*": 69, "a*": -2, "b*": -4, "C*": 5}, "sunlight_absorbed_by_an_opaque_piece_percent": 62, "daylight_through_a_10_nm_film_percent": 35, "absorption_of_a_small_sphere_in_water_um2_per_um3": {"400 to 700 nm": 11, "700 to 1350 nm": 4.1}, "mean_interband_ε2_from_800_to_2500_nm": 7.1}, "ground_state": {"method": "r²SCAN", "program": "dft", "energy_above_hull_meV_per_atom": 17, "magnetic_order": "none"}, "notes_on_the_results": {"notes": ["The mean ε₁ first rises through zero at 0.82 eV, but with an ε₂ of 5.9 that is too damped to count as a plasmon. The lowest zero that is sharp, or has little loss, is the plasmon at 20.12 eV.", "Up to 8 eV, the mean ε₂ of the transitions between bands has a local peak of 16 at 2.6 eV. It is already over 1 at 0.3 eV, the lowest energy that is looked at, so no onset is given. A clear window, in which it stays under 1 just above the plasmon, is looked for only where the plasmon lies under 5 eV.", "Between 0.5 and 5 eV, a small sphere of it in water absorbs with its most prominent peak at 0.80 eV, where its cross-section for each volume is 11 μm² per μm³ and ε is −0.79 + 6.4i. By 5 eV that cross-section has risen further, to 61. The sphere's plasmon needs ε₁ near −3.5 and a small ε₂."]}, "run_times": {"this_property": ["r²SCAN single point with independent-particle optics (14 atoms, 6×6×6 k-mesh, 173 bands, k·p interpolation between the k-points): 51 s on 4 vCPUs (AMD EPYC)."]}}